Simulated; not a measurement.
{"material": "amorphous In₄₇Si₃₀Sn₂₃ oxide", "family": "amorphous oxide semiconductors", "design": {"base": "In", "second": "Sn", "second_percent": 23, "third": "Si", "third_percent": 30, "fourth": null, "fourth_percent": 0}, "nominal_atomic_percent": {"In": 17.0, "O": 63.83, "Si": 10.85, "Sn": 8.32}, "method": "One cell of this glass, which learned potentials quenched from the melt and DFT then relaxed. One cell's values scatter about the glass's. Springs kept the hot anions from pairing. So fast a quench leaves more disorder than a real glass has, and the composition may really crystallise or unmix. VASP then calculated the cells in r²SCAN+rVV10 at one k-point, without spin. A cell counts as relaxed if no force is over 0.15 eV/Å. A learned potential proposes how the ions follow a strain or a field, and directions in which it slides are pinned. That can leave one cell's modulus a fifth too high. The moduli are Voigt's averages, an upper bound. Neighbours are counted within 1.32 times the cation's usual distance to its three nearest anions, and their means are over the cations. The mean bond length averages each kind of bond's median. The formation energy is from the elements' crystals and molecules, whose runs had their own cutoff and k-meshes, with no correction. The electrons' responses are plain r²SCAN's. ε∞ is from our DFT code, by perturbation theory on a 3×3×3 mesh, with the cells as VASP had relaxed them. The ions' part of κ is VASP's, with Born charges from a finite field at one k-point. The spectrum is VASP's, of independent electrons on a 3×3×3 mesh, with the empty bands raised by HSE06's shift. Tauc's line is fitted where α is 30,000 to 200,000 per cm, and no gap is given where it ends well below the cells' lowest transitions. The index is at 633 nm, from our DFT code's ε∞, with that spectrum's dispersion.", "check_against_measurements": {"summary": "Against measurements on dense films and bulk glasses of oxides and oxynitrides, this method's mean error, and its root-mean-square error in a change, were: density 1% low and 5% (45 cases); Young's modulus 18% low and 21% (29 cases); index 1% high and 3% (34 cases); dielectric constant κ 3% low and 37% (76 cases); Tauc gap 13% low and 23% (31 cases, and 1 with no value). Over amorphous materials of all sorts, they were 1% high and 2% for 50 bond lengths, and 1% high and 13% for 53 coordination numbers. No formation energy or thermal conductivity was compared. Those cases had ε∞ from VASP's finite field at one k-point, so the index and κ with our DFT code's ε∞ haven't been compared with measurements.", "properties": {"density": {"bar": "met", "least_change_taken_as_resolved": "12%"}, "Young's modulus": {"bar": "missed, with an error in a change of 21% (23% among films), against a bar of 11% and 64% for predicting no change", "least_change_taken_as_resolved": "26%"}, "refractive index": {"bar": "missed, with an error in a change of 4.1% among films, against a bar of 3.5% and 19% for predicting no change", "least_change_taken_as_resolved": "7%"}, "dielectric constant κ": {"bar": "missed, with an error in a change of 37% (45% among films), against a bar of 15% and 90% for predicting no change", "least_change_taken_as_resolved": "57%"}, "mean bond length": {"bar": "missed, with an error in a change of 2.7% among films, against a bar of 2% and 22% for predicting no change", "least_change_taken_as_resolved": "4%"}, "mean coordination number": {"bar": "missed, with an error in a change of 13% (15% among films), against a bar of 10% and 69% for predicting no change", "least_change_taken_as_resolved": "17%"}}}, "atoms_in_the_cell": {"In": 16, "O": 62, "Si": 10, "Sn": 9}, "density_g_per_cm3": 5.555, "youngs_modulus_gpa": 97.507, "mean_coordination": 5.257, "mean_bond_length_angstrom": 2.024, "formation_energy_ev_per_atom": -2.124, "static_dielectric_constant": 12.287, "refractive_index": 1.952, "tauc_gap_ev": 3.054, "bulk_modulus_gpa": 91.358, "shear_modulus_gpa": 36.875, "electronic_dielectric_constant": 3.675, "hse06_gap_between_levels_at_gamma_ev": 2.734, "failures": [], "structure_from_the_learned_potential": {"cubic_cell_side_angstrom": 10.814, "positions_angstrom": {"In": [[7.929, 5.256, 7.723], [6.141, 9.505, 5.399], [0.666, 8.704, 7.978], [2.22, 3.849, 0.813], [6.981, 2.608, 5.895], [9.558, 2.717, 0.24], [1.768, 7.951, 0.515], [5.11, 6.013, 0.378], [7.06, 8.131, 8.833], [2.239, 2.393, 8.766], [8.671, 0.147, 7.447], [5.28, 10.806, 8.21], [0.448, 10.39, 4.719], [0.758, 5.454, 8.305], [5.468, 2.715, 0.059], [9.615, 6.986, 10.727]], "O": [[2.465, 8.94, 9.149], [3.299, 2.185, 0.035], [7.731, 8.884, 0.207], [9.68, 2.081, 9.13], [5.366, 0.504, 10.408], [4.911, 7.836, 4.531], [3.554, 7.191, 10.563], [2.697, 9.819, 4.362], [0.311, 3.263, 1.524], [6.4, 4.574, 1.205], [5.315, 7.932, 1.796], [5.048, 8.765, 8.962], [4.832, 3.019, 5.001], [8.91, 4.742, 0.278], [0.599, 7.087, 9.49], [1.3, 5.221, 3.776], [3.774, 4.975, 1.632], [5.695, 6.034, 6.41], [1.399, 5.71, 6.449], [0.766, 2.418, 7.336], [10.171, 10.104, 8.847], [1.454, 4.078, 9.698], [3.499, 6.588, 8.053], [7.133, 1.522, 4.125], [8.949, 2.08, 6.712], [5.197, 10.481, 3.677], [2.172, 3.422, 5.243], [9.492, 10.117, 5.785], [9.544, 6.264, 4.302], [9.828, 4.38, 7.828], [7.461, 2.134, 0.123], [10.554, 8.588, 3.923], [3.546, 5.607, 4.955], [9.468, 0.475, 0.391], [0.455, 1.004, 3.391], [3.371, 0.662, 8.634], [6.131, 6.234, 9.233], [10.212, 3.605, 4.6], [10.35, 7.514, 6.774], [7.456, 8.455, 6.687], [2.302, 7.646, 2.619], [7.347, 10.322, 8.903], [7.001, 10.684, 1.994], [5.359, 2.094, 2.245], [2.733, 2.945, 2.78], [1.195, 0.538, 10.359], [5.727, 5.363, 3.751], [7.636, 8.646, 4.011], [0.284, 6.508, 1.315], [6.489, 3.737, 7.719], [4.333, 9.692, 6.539], [3.66, 3.393, 7.348], [3.2, 1.142, 5.884], [7.974, 4.555, 5.58], [8.067, 6.701, 1.591], [8.398, 4.349, 2.901], [3.069, 9.713, 1.242], [1.561, 10.029, 6.547], [6.542, 0.558, 6.624], [10.798, 9.043, 0.348], [4.517, 4.279, 9.874], [8.675, 6.852, 8.878]], "Si": [[7.918, 5.052, 1.531], [10.638, 10.476, 10.4], [10.059, 2.751, 7.718], [3.022, 10.336, 5.884], [2.06, 5.075, 5.207], [9.042, 4.68, 4.37], [3.503, 2.699, 5.879], [6.172, 0.877, 3.048], [3.691, 7.847, 9.056], [5.046, 6.247, 4.939]], "Sn": [[7.459, 0.136, 0.023], [7.182, 8.485, 2.099], [4.569, 3.837, 3.095], [3.209, 0.19, 10.602], [3.867, 8.874, 2.976], [9.102, 8.145, 5.405], [0.475, 6.922, 3.215], [4.88, 5.038, 8.042], [0.827, 2.881, 3.447]]}}, "structure_relaxed_by_dft": {"cubic_cell_side_angstrom": 10.769, "positions_angstrom": {"In": [[7.839, 5.217, 7.733], [6.147, 9.438, 5.401], [0.688, 8.727, 7.985], [2.159, 3.929, 0.765], [6.935, 2.589, 5.858], [9.499, 2.716, 0.161], [1.779, 7.932, 0.539], [5.1, 6.016, 0.382], [7.077, 8.099, 8.825], [2.242, 2.489, 8.715], [8.677, 0.213, 7.499], [5.248, 0.012, 8.177], [0.429, 10.357, 4.74], [0.611, 5.573, 8.195], [5.409, 2.728, 0.029], [9.589, 7.002, 10.722]], "O": [[2.5, 9.001, 9.175], [3.238, 2.223, 0.02], [7.73, 8.836, 0.219], [9.562, 2.029, 8.996], [5.312, 0.505, 10.376], [4.895, 7.796, 4.501], [3.552, 7.179, 10.521], [2.672, 9.763, 4.365], [0.277, 3.235, 1.469], [6.374, 4.556, 1.154], [5.305, 7.914, 1.788], [5.077, 8.759, 8.973], [4.827, 2.993, 4.952], [8.877, 4.737, 0.248], [0.634, 7.138, 9.493], [1.261, 5.168, 3.744], [3.737, 5.003, 1.618], [5.622, 5.957, 6.345], [1.561, 5.618, 6.451], [0.771, 2.378, 7.279], [10.1, 10.009, 8.911], [1.357, 4.152, 9.607], [3.505, 6.655, 7.999], [7.132, 1.514, 4.092], [8.933, 2.063, 6.574], [5.168, 10.443, 3.684], [2.164, 3.346, 5.171], [9.52, 9.983, 5.925], [9.501, 6.219, 4.309], [9.75, 4.358, 7.746], [7.4, 2.149, 0.059], [10.532, 8.531, 3.982], [3.559, 5.491, 4.756], [9.39, 0.501, 0.426], [0.44, 0.957, 3.353], [3.342, 0.722, 8.579], [6.141, 6.186, 9.16], [10.166, 3.557, 4.576], [10.42, 7.39, 6.801], [7.429, 8.277, 6.666], [2.309, 7.604, 2.631], [7.316, 10.284, 8.877], [6.941, 10.631, 1.981], [5.336, 2.098, 2.221], [2.701, 2.94, 2.714], [1.152, 0.537, 10.38], [5.766, 5.337, 3.675], [7.65, 8.623, 4.022], [0.307, 6.432, 1.317], [6.416, 3.684, 7.706], [4.33, 9.603, 6.542], [3.639, 3.407, 7.282], [3.252, 1.106, 5.871], [7.915, 4.532, 5.562], [8.052, 6.672, 1.62], [8.374, 4.306, 2.872], [3.062, 9.702, 1.25], [1.566, 10.001, 6.561], [6.535, 0.529, 6.593], [10.733, 9.007, 0.494], [4.428, 4.303, 9.82], [8.689, 6.798, 8.866]], "Si": [[7.89, 5.024, 1.514], [10.569, 10.417, 10.454], [10.016, 2.741, 7.605], [3.026, 10.267, 5.883], [2.074, 4.999, 5.137], [8.99, 4.633, 4.355], [3.502, 2.667, 5.833], [6.134, 0.882, 3.038], [3.702, 7.875, 9.037], [5.042, 6.198, 4.856]], "Sn": [[7.392, 0.148, 0.028], [7.169, 8.453, 2.117], [4.519, 3.842, 3.065], [3.158, 0.214, 10.539], [3.852, 8.862, 2.967], [9.103, 8.035, 5.456], [0.481, 6.89, 3.208], [4.814, 5.043, 7.991], [0.8, 2.841, 3.377]]}}, "run_times": ["r²SCAN response to a field in our DFT code, 4 runs (97 to 102 atoms): 26 to 33 s each on one H100."]}